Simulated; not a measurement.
{"formula": "VRuP", "space_group": "P-62m", "property": "altermagnetism and spin splitting", "method": {"name": "r²SCAN", "program": "dft", "known_error": "Its classing of a given order agreed with a second analysis for all 137 antiferromagnets in our tests, so it is as sure as the calculated order and structure."}, "notes": ["The remaining notes are on the crystal's structure and ground state.", "A non-collinear magnetic order, of which none was calculated, may be lower.", "r²SCAN can give a metal moments that are too large, or that the real one lacks, and can choose the wrong order.", "r²SCAN's large moments on V made several metals' volumes over 5% too large in our tests."], "caution": "The crystal's structure or ground state is in some doubt; see the notes after the results.", "structure": {"cell": {"a": 6.118, "c": 3.672}, "sites": [["V", "3f", 0.4102, 0, 0], ["Ru", "3g", 0.7455, 0, 0.5], ["P", "1a", 0, 0, 0], ["P", "2d", "1/3", "2/3", 0.5]], "relaxed_in": "r²SCAN", "starting_structure": "a calculated one from the Open Quantum Materials Database"}, "values": {"is_altermagnet": false, "largest_spin_moment_within_a_sphere_μB": 1.67}, "ground_state": {"method": "r²SCAN", "program": "dft", "energy_above_hull_meV_per_atom": 27, "magnetic_order": "antiferromagnetic"}, "notes_on_the_results": {"notes": ["In the calculated order, spins are opposed in 2/3 of the V–V pairs at 3.20 Å and in none at 3.67 Å. The real crystal's pattern can be another.", "It isn't an altermagnet, since a translation takes one spin's atoms to the other's, which makes the two spins' bands the same at every k-point. None of the orders that were searched is one.", "The remaining notes are on the crystal's structure and ground state.", "The crystal lies 27 meV per atom above another structure of this formula, one built by analogy with a form of TaRuP, in space group Pnma.", "In its magnetic order, a distortion strains the crystal by up to 0.4% and shifts atoms by up to 0.02 Å, which is averaged out in the structure that is given."]}}